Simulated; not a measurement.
{"formula": "Ca4Bi6O13", "space_group": "Amm2", "property": "band gap under pressure", "method": {"name": "r²SCAN, from cells of slightly less and more volume with the shape and atoms relaxed, at 0 K", "program": "dft", "known_error": "In our tests of r²SCAN on nine mostly stiff crystals without moments, the gap's dE/d ln V was on average 1.0 eV from the measured one and its dE/dP 7 meV per GPa, though a soft crystal's error per GPa can be many times that."}, "notes": ["The slopes leave out spin–orbit coupling, which can change them.", "The remaining notes are on the crystal's structure and ground state.", "With spin–orbit coupling a gap in r²SCAN is usually too narrow, so it needn't be nearer the real one than the gap without."], "values": {"gap_slope_with_pressure_meV_per_GPa": -17.7, "gap_slope_with_log_volume_eV": 1.11, "least_direct_gap_slope_with_log_volume_eV": null, "hydrostatic_bulk_modulus_GPa": 62.5}, "structure": {"cell": {"a": 7.229, "b": 17.473, "c": 5.935}, "sites": [["Ca", "8f", 0.2469, 0.2147, 0], ["Bi", "4c", 0.2723, 0, 0.0707], ["Bi", "4d", 0, 0.1118, 0.5495], ["Bi", "4e", 0.5, 0.1136, 0.558], ["O", "2a", 0, 0, 0.168], ["O", "4d", 0, 0.217, 0.7156], ["O", "4e", 0.5, 0.2203, 0.706], ["O", "8f", 0.2433, 0.1536, 0.3559], ["O", "8f", 0.267, 0.0895, 0.8401]], "relaxed_in": "r²SCAN", "starting_structure": "a calculated one from the Materials Project"}, "ground_state": {"method": "r²SCAN", "program": "dft", "energy_above_hull_meV_per_atom": 4, "band_gap_eV": 2.27, "band_gap_with_spin_orbit_eV": 2.15, "magnetic_order": "none"}, "notes_on_the_results": {"notes": ["With 2% less and more volume (steps of 0.02 in ln V), and the shape and atoms relaxed, the pressure changes by +1.34 and −1.17 GPa, which is a bulk modulus of 62.5 GPa. Each 1% of volume changes a by 0.23%, b by 0.52% and c by 0.25%.", "The r²SCAN gap changes by −22 meV when squeezed and by +22 meV when stretched, so dE/d ln V is 1.11 eV and dE/dP is −17.7 meV per GPa.", "The least direct gap is given no slope, since the cell folds the bands of a smaller one.", "The remaining notes are on the crystal's structure and ground state.", "The crystal's relaxation began in space group Pm with 23 atoms in the primitive cell, and ended within 0.03 Å of the higher symmetry of space group Amm2.", "Without spin–orbit coupling, a wide gap in r²SCAN of an oxide of Bi is typically within about 10% of the measured edge of absorption."]}, "run_times": {"this_property": ["r²SCAN relaxation in a fixed cell, 7 runs (23 atoms, 120 k-points): from 31 s (3 steps) to 2.2 min (6 steps) on 16 vCPUs (AMD EPYC), summing to 8.1 min.", "r²SCAN single point with band energies, 3 runs (23 atoms, 24 k-points): from 14 s (bands at 22 k-points) to 16 s (bands at 38 k-points) on 16 vCPUs (AMD EPYC), summing to 45 s.", "Together these used 2.3 vCPU-hours."]}}